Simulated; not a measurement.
{"material": "amorphous Hf₇₀Al₃₀ oxide", "nominal_atomic_percent": {"Al": 10.53, "Hf": 24.56, "O": 64.91}, "how_its_cells_were_made": "The learned potential PET-MAD-S 1.6 cooled 6 melts of about 98 atoms (starting temperature 4000 to 4400 K) at 87 to 98 K/ps, with its pressure corrected to DFT's, to 45% of their starting temperature, and then to 300 K in a few ps. VASP, in r²SCAN+rVV10 without spin, then relaxed each glass's atoms and volume at 0 K. Springs kept the hot anions from pairing. So fast a quench leaves more disorder than a real glass has, and the composition may really crystallise or unmix.", "cells": 6, "density": {"method": "The volume that VASP's r²SCAN+rVV10 gave after the learned potential's quench.", "known_error": "It was 4% from the measured density (root mean square) in 45 oxide glasses and dense films.", "g_per_cm3": 8.04}, "thermal_conductivity": {"method": "Calculated by the harmonic theory of Allen and Feldman, in r²SCAN+rVV10 without spin, by our plane-wave PAW DFT code. That relaxed each cell's atoms again at its volume, to 0.003 eV/Å, and found its force constants by perturbation theory, at 500 eV and Γ. They were interpolated to 4×4×4 wavevectors, with the long-ranged forces of the Born charges. A mode's diffusivity sums its couplings to the others by the heat flux, and we gave that sum's delta function a Gaussian's standard deviation of 1.2 to 1.3 meV, which is four spacings of the lower half of the modes. The modes have Bose–Einstein statistics, and the structure is frozen at every temperature. Anharmonicity, the long free paths of sound waves, any electrons' heat and a film's interfaces are left out.", "known_error": "It usually reads low, and it failed its check on films. For about 55 bulk oxide glasses at room temperature, it gave a median 0.8 of the measured value, and 0.65 to 1.1 for eight in ten. About a quarter of those were measured as diffusivities, which we multiplied by our own heat capacities. For 19 oxide and nitride films the median was 0.8 too, but that range was 0.5 to 1.6, and it predicted the changes between one laboratory's films no better than assuming none. In–Zn and In–Ga–Zn oxides read 0.45 to 0.75, and no oxide of Hf or Zr could be checked. Other temperatures are nearly unchecked, and the cold values can be much lower still, as Si₃N₄'s was at 100 K.", "numerical_tests": "In tests on three to fourteen oxide cells each, other k-points, a higher cutoff or HSE06 moved the value at 300 K by under 2%. Twice the atoms moved Al₂O₃'s by 2%, and SiO₂'s by −1 ± 8%. VASP's force constants, with our own sum, agreed within 3% in two cells.", "cautions": ["Some of these results are doubtful; see the notes after them."], "at_300_k_w_per_m_k": 0.857, "its_standard_error_over_the_cells": 0.01, "by_cell_at_300_k_w_per_m_k": {"1": 0.884, "2": 0.808, "3": 0.885, "4": 0.869, "5": 0.826, "6": 0.867}, "thermal_diffusivity_at_300_k_mm2_per_s": 0.336, "by_temperature_w_per_m_k": {"100 K": 0.39, "150 K": 0.555, "200 K": 0.686, "250 K": 0.785, "300 K": 0.857, "400 K": 0.949, "500 K": 1.0, "600 K": 1.03}, "notes_on_the_results": {"cautions": ["In cell 5, some interpolated modes away from Γ are imaginary, and are left out."]}}, "minimum_thermal_conductivity": {"method": "Cahill and Pohl's formula, for comparison, with the speeds of sound from Voigt's averages of VASP's r²SCAN+rVV10 elastic constants. For those a learned potential proposed how the ions follow a strain.", "known_error": "For about 75 oxides and nitrides, the value at 300 K was a median 1.0 times the measured one, and 0.7 to 1.6 for eight in ten. Such cells' Young's moduli average about a fifth under the measured ones, so the speeds are probably a tenth low.", "longitudinal_and_transverse_speeds_km_per_s": [5.2, 2.76], "at_300_k_w_per_m_k": 1.0, "at_high_temperature_w_per_m_k": 1.2}, "thermodynamics": {"method": "Our harmonic sums over the same r²SCAN+rVV10 modes of our DFT code, at constant volume.", "known_error": "They weren't checked against measurements. They leave out anharmonicity, expansion, the glass transition and the configurational entropy.", "heat_capacity_j_per_g_k": {"100 K": 0.124, "150 K": 0.189, "200 K": 0.244, "250 K": 0.286, "300 K": 0.317, "400 K": 0.359, "500 K": 0.383, "600 K": 0.398}, "vibrational_entropy_at_300_k_j_per_k_and_mole_of_atoms": 18.4, "zero_point_energy_mev_per_atom": 73.8}, "vibrations": {"method": "Our sums over the same harmonic r²SCAN+rVV10 modes and Allen–Feldman diffusivities of our DFT code, with the cells pooled. A participation ratio is 1 where all atoms share a mode's energy equally.", "known_error": "They weren't checked against measurements. In four cells of various glasses, VASP's wavenumbers agreed within about 5 cm⁻¹ (root mean square). So small a cell describes the lowest band poorly, and overstates a localised mode's participation ratio.", "columns": ["per cent of the modes", "their mean diffusivity in mm²/s", "per cent of the conductivity at 300 K", "their mean participation ratio at Γ", "per cent of the infrared intensity at Γ, by the Born charges of every cell"], "by_wavenumber_per_cm": {"0 to 50": [1.5, 0.933, 5.7, 0.18, 0.2], "50 to 100": [6.9, 0.476, 13.3, 0.2, 0.7], "100 to 150": [8.9, 0.37, 13.1, 0.23, 1.4], "150 to 200": [8.0, 0.323, 10.0, 0.31, 2.9], "200 to 250": [7.1, 0.276, 7.3, 0.38, 5.6], "250 to 300": [6.7, 0.299, 7.1, 0.38, 8.3], "300 to 350": [6.8, 0.312, 7.1, 0.38, 9.6], "350 to 400": [7.1, 0.33, 7.4, 0.37, 11.7], "400 to 450": [6.8, 0.325, 6.5, 0.37, 11.0], "450 to 500": [6.9, 0.312, 5.8, 0.36, 9.8], "500 to 550": [6.3, 0.297, 4.7, 0.34, 9.2], "550 to 600": [5.8, 0.273, 3.6, 0.29, 8.1], "600 to 650": [4.6, 0.28, 2.6, 0.29, 5.0], "650 to 700": [4.0, 0.275, 2.0, 0.28, 4.5], "700 to 750": [4.3, 0.248, 1.7, 0.25, 3.4], "750 to 800": [3.4, 0.218, 1.1, 0.19, 3.2], "800 to 850": [2.4, 0.159, 0.5, 0.12, 2.0], "850 to 900": [1.9, 0.188, 0.4, 0.1, 2.6], "900 to 950": [0.6, 0.105, 0.1, 0.04, 0.8], "950 to 1000": [0.1, 0.021, 0.0, 0.02, 0.1]}}, "dielectric_response": {"method": "Perturbation theory in r²SCAN+rVV10 by our DFT code, on a shifted 2×2×2 mesh, with the ions' part from the harmonic modes at Γ. One soft mode can dominate that part in a cell, so these are medians over every cell.", "known_error": "These weren't themselves checked against measurements. In 356 oxide cells both constants were a median 2% above those of a method in VASP, whose static constant erred by about 25% against measured oxides. That one was 1.6 to 1.8 times too high for five of nine films with much La or Zr, and only 0.4 to 0.6 of the four highest measured constants, those of Nb₂O₅, SrTa₂O₆, LaLuO₃ and a bismuth borate.", "electronic_dielectric_constant": 4.01, "static_dielectric_constant": 18.0, "mean_born_charges_e": {"Al": 3.04, "Hf": 4.85, "O": -2.34}}, "run_times": ["r²SCAN+rVV10 relaxation, perturbation theory with a field and Allen–Feldman sums in our DFT code, 6 runs (97 to 102 atoms): 609 to 818 s each on 16 vCPUs (AMD EPYC)."]}